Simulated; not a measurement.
{"formula": "SrAl2O4", "space_group": "P2_1", "property": "a calculation that gave no result", "of": {"calculation": "a search for hops corrected by DFT", "settings": {"ion": "Sr", "by": "vacancy", "directions": 1}}, "method": {"name": "a search for hops corrected by DFT, for the crystal as relaxed in r²SCAN", "program": "UPET 0.3.1, and the DFT code"}, "notes": ["The remaining notes are on the crystal's structure and ground state.", "The gap in r²SCAN is typically 20 to 30% too narrow, by our tests."], "structure": {"cell": {"a": 5.164, "b": 8.808, "c": 8.445, "beta": 93.5}, "sites": [["Sr", "2a", 0.199, 0, 0.0303], ["Sr", "2a", 0.2516, 0.9929, 0.4898], ["Al", "2a", 0.2, 0.323, 0.32], ["Al", "2a", 0.2222, 0.3247, 0.7082], ["Al", "2a", 0.2713, 0.6547, 0.2], ["Al", "2a", 0.2883, 0.662, 0.8099], ["O", "2a", 0.0623, 0.1985, 0.8287], ["O", "2a", 0.0979, 0.8276, 0.7941], ["O", "2a", 0.1016, 0.5093, 0.7322], ["O", "2a", 0.1181, 0.275, 0.5131], ["O", "2a", 0.3439, 0.5027, 0.3282], ["O", "2a", 0.3541, 0.6064, 0.0082], ["O", "2a", 0.4083, 0.1769, 0.2687], ["O", "2a", 0.4369, 0.8218, 0.2639]], "relaxed_in": "r²SCAN", "starting_structure": "a measured one from the Crystallography Open Database"}, "ground_state": {"method": "r²SCAN", "program": "dft", "energy_above_hull_meV_per_atom": 0, "magnetic_order": "none"}, "notes_on_the_results": {"notes": ["No barrier is given for Sr by vacancies, since one candidate hop's saddle wasn't reached or wasn't sought, and the learned potential's rough energy halfway along it, 2.22 eV in this supercell, leaves open that this hop gives a lower path, once 0.70 eV is allowed for that energy's error. The search ran in the learned potential PET-MAD, in a supercell of 56 atoms that repeats every 9.6 Å, with the crystal's lattice held. The vacancy is made by removing Sr²⁺, against a uniform background charge. As the potential relaxes it in this supercell, without DFT, the vacancy is lowest at Sr2. It is 0.14 eV higher at Sr1. In r²SCAN, Sr2 is the lowest, and Sr1 is 0.14 eV higher. Energies are counted from the vacancy's lowest form, and the potential's values, in the same supercell, are in brackets. Those values and all of the potential's other figures below come from structures that the potential relaxed and DFT didn't. The vacancy's hops calculated in r²SCAN are one from Sr2 to Sr2, of 5.16 Å along a, with its saddle at 1.90 eV (1.88); one from Sr2 to Sr2, of 5.09 Å along ⟨110⟩, at 2.17 eV (1.98); one from Sr1 to Sr1, of 5.43 Å, at 2.33 eV (2.21); one from Sr1 to Sr1, of 4.87 Å, at 2.35 eV (2.22); one from Sr1 to Sr1, of 5.16 Å along a, at 2.48 eV (2.31). The potential's own energies, on structures that it relaxed and DFT didn't, give 1.88 eV in this supercell. Taken as they stand, DFT's give a path along a at 1.90 eV. That figure is at best an upper limit, and doesn't count as a value. The potential's own figures are also in doubt, since the top of a hop that may decide the barrier changes from 1.88 to 0.59 eV between supercells of 56 and 280 atoms. Within one search, any second potential only recalculates the energies, with no atom moved, and its figures aren't given here."]}, "run_times": {"this_calculation": ["The learned potential PET-MAD, relaxations and nudged elastic bands for a vacancy's hops, then single points of the smaller cell in PET-OMat (55 atoms, at least 9 paths, minima and saddles relaxed again with 279 atoms): 4.3 h on 16 vCPUs (AMD EPYC).", "The learned potential PET-MAD, finite-difference Hessian to precondition DFT's steps, 7 runs (55 atoms): 43 to 92 s each on 4 vCPUs (AMD EPYC), summing to 6.7 min.", "r²SCAN single point, 26 runs (55 atoms, 1 k-point, charged cell): 12 to 18 s each on 4 vCPUs (AMD EPYC), summing to 6.4 min.", "Together these used 69 vCPU-hours."]}}